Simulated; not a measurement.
{"formula": "Zr3Zn3Ga", "space_group": "Imm2", "property": "magnetic ground state among collinear orders", "method": {"name": "r²SCAN", "program": "dft", "known_error": "On metals with no moment on V to Ni or in an f shell in our tests, it told rightly whether a magnet has a net moment or is an antiferromagnet in 4 of 7, gave moments to 7 of 18 that have no magnetic order, and made weak magnets' moments several times too large. Its competing phases and elements may have used any of our builds. Put on one zero, their energies agreed within 0.13 meV per atom in nine of ten, but about one magnetic run in fifty ended in another state."}, "notes": ["The moments are spins alone, and a site's is that within a sphere whose radius is about 0.4 of its atom's shortest bond.", "A label such as Zr1 counts that element's sites, in the structure's order."], "caution": "Some of these results are doubtful; see the notes after them.", "values": {"magnetic_order": "antiferromagnetic", "kind_of_order_is_decided_in_this_method": true, "net_moment_μB_per_formula_unit": 0.0, "site_moments_μB": {"Zr1": [0.03, -0.03], "Zr2": [0.23, -0.23]}, "list_of_orders": [{"order": "the ground state's order (spins opposed in all of the Zr2–Zr2 pairs at 3.32 Å)", "energy_meV_per_magnetic_atom": -4.3}, {"order": "parallel spins (0.1 μB on Zr)", "energy_meV_per_magnetic_atom": 0}]}, "structure": {"cell": {"a": 3.324, "b": 4.172, "c": 18.323}, "sites": [["Zr", "2a", 0, 0, 0], ["Zr", "2a", 0, 0, 0.3981], ["Zr", "2b", 0, 0.5, 0.1998], ["Zn", "2a", 0, 0, 0.5576], ["Zn", "2a", 0, 0, 0.84], ["Zn", "2b", 0, 0.5, 0.7674], ["Ga", "2b", 0, 0.5, 0.6331]], "relaxed_in": "r²SCAN", "starting_structure": "a calculated one from the Alexandria database"}, "ground_state": {"method": "r²SCAN", "program": "dft", "energy_above_hull_meV_per_atom": 73}, "notes_on_the_results": {"notes": ["By their coarse meshes of k-points, the list's energies can be several meV off.", "Spins are opposed in all of the Zr2–Zr2 pairs at 3.32 Å and in all at 4.17 Å. The spins form alternating (110) layers, 2.6 Å apart. Only some starts reach its moments, and DFT often gives such a metal moments that the real one lacks, so this one's may not be real.", "This is the lowest state found from seven collinear starts. The list's distances and energies, per magnetic atom, are from rougher runs with fewer k-points, on the structure relaxed from parallel spins. With the full k-points, and relaxed only where that promised a gain, this state lies 4.0 meV per magnetic atom below the state without moments. Relaxing this order promised next to no gain, so its structure is the one to which the parallel start relaxed. The atoms that count as magnetic here are 1/3 of the Zr."]}}